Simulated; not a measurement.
{"formula": "WPd2", "space_group": "I4/mmm", "property": "relaxed structure and formation energy", "method": {"name": "r²SCAN", "program": "our DFT code", "known_error": "On alloys and other crystals with few anions or none in our tests, it missed measured formation enthalpies by 0.05 eV per atom and volumes by 1.5% on average. Its competing phases and elements may have used any of our builds. Put on one zero, their energies agreed within 0.13 meV per atom in nine of ten, but about one magnetic run in fifty ended in another state."}, "notes": ["A learned potential took the relaxation's first steps, and DFT finished it. No distortion of lower symmetry was looked for, except any that an order of spins or orbitals brings, so the crystal may be unstable against one.", "The values with spin–orbit coupling rest on a further run, with no atom moved. All the others leave it out. In our tests on six compounds, our DFT code and VASP differed by 0.01 eV per atom on average in the coupling's effect on the formation energy.", "The hull is built from a list of measured and predicted phases of these elements, in the same method. Most of those were relaxed by a learned potential and then loosely by DFT, which in a few left the potential's cell as it was.", "In our tests the cohesive energies of 22 transition metals missed by 0.4 eV per atom on average, and a compound carries its elements' errors in proportion.", "The states at the Fermi level are averaged over about 0.1 eV.", "The formation energy is relative to bcc W and fcc Pd (ferromagnetic in r²SCAN, unlike the real metal; the moments lower that metal by about 10 meV per Pd atom)."], "structure": {"cell": {"a": 2.754, "c": 11.897}, "sites": [["W", "2a", 0, 0, 0], ["Pd", "4e", 0, 0, 0.338]], "relaxed_in": "r²SCAN", "before_relaxation": {"source": "a calculated one from the Alexandria database", "space_group": "I4/mmm", "cell": {"a": 2.785, "c": 11.957}, "sites": [["W", "2a", 0, 0, 0], ["Pd", "4e", 0, 0, 0.3384]]}}, "values": {"formation_energy_eV_per_atom": -0.024, "energy_above_hull_meV_per_atom": 56, "cohesive_energy_eV_per_atom": 5.41, "band_gap_eV": 0.0, "states_at_fermi_level_per_eV_per_atom": 0.74, "unenhanced_sommerfeld_coefficient_mJ_per_K2_per_mol_of_atoms": 1.74, "density_g_per_cm3": 14.61, "volume_Å3_per_atom": 15.03, "magnetic_order": "none", "formation_energy_with_spin_orbit_eV_per_atom": -0.013, "band_gap_with_spin_orbit_eV": 0.0, "states_at_fermi_level_with_spin_orbit_per_eV_per_atom": 0.71, "dimensions_of_bonding": 3, "is_polar": false, "nearest_neighbours_Å": {"W–Pd": 2.74}, "neighbours": {"W": "8 Pd at 2.74 Å and 4 W at 2.75 Å [cuboctahedron]", "Pd": "4 W at 2.74 Å and 8 Pd (4 at 2.75 and 4 at 2.86 Å) [cuboctahedron]"}, "lowest_mixture_of_other_formulas": [{"formula": "WPd8", "space_group": "I4/mmm", "share_of_atoms": 0.75, "formation_energy_eV_per_atom": -0.107, "structure_is_from": "Alexandria"}, {"formula": "W", "share_of_atoms": 0.25}], "energy_above_that_mixture_meV_per_atom": 56}, "notes_on_the_results": {"notes": ["Another structure of this formula, one built by analogy with a form of MoPd₂, in space group Immm, lies 14 meV per atom below the crystal. That structure has a formation energy of −0.038 eV per atom and 14.8 Å³ per atom, and is listed with 3 atoms in its primitive cell. On its own mesh of k-points, that structure's gap is zero in r²SCAN.", "No lower state came from starting with parallel or opposed spins."]}, "run_times": {"relaxation_and_ground_state": ["The learned potential PET-MAD, first guess at the structure, which DFT may not use (3 atoms): 9 s on 4 vCPUs (Intel Xeon).", "Our DFT code, r²SCAN single point, 9 runs: from 5 s (3 atoms, 675 k-points, light settings) to 21 s (6 atoms, 400 k-points, spin-polarised, light settings) on 4 vCPUs (Intel Xeon), summing to 94 s.", "Our DFT code, r²SCAN relaxation (3 atoms, 800 k-points, 5 steps): 11 s on 4 vCPUs (Intel Xeon).", "Our DFT code, r²SCAN relaxation (3 atoms, 4,608 k-points, 5 steps): 18 s on 16 vCPUs (Intel Xeon).", "Our DFT code, r²SCAN single point with band energies (3 atoms, 1,125 k-points, bands at 387 k-points): 8 s on 4 vCPUs (Intel Xeon).", "Our DFT code, r²SCAN single point with density of states (3 atoms, 3,087 k-points): 13 s on 4 vCPUs (Intel Xeon).", "Our DFT code, r²SCAN+SOC single point with density of states (3 atoms, 3,087 k-points): 27 s on 16 vCPUs (Intel Xeon).", "Together these used 21 vCPU-minutes."]}}